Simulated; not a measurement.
{"formula": "Hg4BeSe5", "space_group": "I-4", "property": "point defect", "of": {"defect": "Se on Hg's site"}, "method": {"name": "r²SCAN+rVV10 supercell at one k-point, searched from several starting structures in PBEsol, corrected for its size, and set against HSE06's band edges", "program": "VASP 6.6.1, with our DFT code for the band edges and the permittivity, and pydefect 0.10.1 for the correction"}, "notes": ["The remaining notes are on the crystal's structure and ground state.", "With spin–orbit coupling a gap in r²SCAN+rVV10 is usually too narrow, so it needn't be nearer the real one than the gap without."], "caution": "Some of these results are doubtful; see the notes after them.", "structure": {"cell": {"a": 9.336, "c": 5.957}, "sites": [["Hg", "8g", 0.1011, 0.2874, 0.4983], ["Be", "2a", 0, 0, 0], ["Se", "2c", 0, 0.5, 0.25], ["Se", "8g", 0.0843, 0.8201, 0.789]], "relaxed_in": "r²SCAN+rVV10", "starting_structure": "a calculated one, made by putting other elements into a structure from the Materials Project or the Crystallography Open Database and relaxing it with the learned potential PET-OMat"}, "values": {"host_band_gap_eV": 0.62, "stable_charges": [2, 1, 0], "further_charges_may_be_stable": true, "transition_levels": [{"charges": "+2/+1", "above_valence_band_eV": 0.15, "below_conduction_band_eV": 0.46}, {"charges": "+1/0", "above_valence_band_eV": 0.18, "below_conduction_band_eV": 0.43}], "formation_energy_with_fermi_level_at_valence_band_top_eV": {"+2": 0.86, "+1": 1.01, "0": 1.2}, "formation_energy_with_fermi_level_in_mid_gap_eV": 1.2, "growth_for_these_energies": {"favours_the_defect": "most", "chemical_potentials_from_elements_at_0_K_eV": {"Se": 0.0, "Hg": -0.51}, "in_equilibrium_with": ["the phases into which the crystal would decompose, in its place", "elemental Se", "solid HgSe from the Materials Project"]}, "opposite_growth": {"chemical_potentials_from_elements_at_0_K_eV": {"Se": -0.51, "Hg": 0.0}, "in_equilibrium_with": ["the phases into which the crystal would decompose, in its place", "elemental Hg", "solid HgSe from the Materials Project"], "adds_to_formation_energy_eV": 1.01}, "unpaired_electrons": {"+2": 0, "+1": 1, "0": 0}, "capture_of_a_carrier": {"charge_before": 1, "captures": "electron", "zero_phonon_line_eV": 0.43, "relaxation_energy_eV": 0.49, "mean_phonon_energy_meV": 19, "huang_rhys_factor": 25.7, "classical_barrier_to_nonradiative_capture_eV": 0.0, "emission_peak_if_radiative_eV": null, "emission_width_at_300_K_eV": null}}, "ground_state": {"method": "r²SCAN+rVV10", "program": "our DFT code", "energy_above_hull_meV_per_atom": 35, "magnetic_order": "none"}, "notes_on_the_results": {"notes": ["Charges from +4 to 0 were calculated, in a supercell of 50 atoms whose images lie 11.1 Å apart. There, at one mean-value k-point, away from Γ, VASP relaxed 18 defect structures with PBEsol, and then, with r²SCAN+rVV10, the best at each charge that the defect held. A relaxation stops, often at its first step in the second functional, once it is predicted to gain under 4 meV more in the first or 8 meV in the second, and that gain is counted. One that runs out of steps may have up to 50 meV left. The size correction (after Kumagai and Oba) uses a static permittivity of 18.8 to 20.0 by axis, from our DFT code's perturbation theory with r²SCAN. That functional gives this crystal a direct gap of only 0.16 eV, so the permittivity is a rough one, from a coarse k-mesh that avoids the points of high symmetry.", "Aligned by the mean electrostatic potential, HSE06's valence-band top lies 0.24 eV below r²SCAN+rVV10's, and its conduction-band bottom 0.25 eV above r²SCAN+rVV10's, whose gap is 0.12 eV with the supercell's settings. Spin–orbit coupling is left out, and may narrow that gap by up to a few tenths of an eV. Unless it is said below, a deep level stays put while those edges move, so its depth changes by that edge's shift.", "At a charge of +2, it has 4 Se at 2.36 to 2.78 Å, where Hg had 4 Se at 2.65 to 2.69 Å. At a charge of +1, with one unpaired electron and 60% of the atoms' spin on two Se, it has 3 Se at 2.48 to 2.69 Å, where Hg had 4 Se at 2.65 to 2.69 Å (of which 1 Se is now 3.15 Å away), and lies 0.5 Å off the site. At a charge of 0, it has 3 Se at 2.48 to 2.69 Å, where Hg had 4 Se at 2.65 to 2.69 Å (of which 1 Se is now 3.43 Å away), and lies 0.8 Å off the site.", "These energies put the crystal 35 meV per atom above its competing phases of other formulas, so it is taken as level with them, which narrows the chemical potentials' range or fixes them.", "At a charge of +1 the defect can capture an electron from the conduction-band bottom, which frees 0.43 eV. The atoms then move, by 7.5 amu^½ Å in mass-weighted distance, and give 0.49 eV to phonons, which is more than that, so it gives off no light. Of that relaxation, 0.10 eV is the correction for the cell's size, mostly for the ions' polarisation beyond it. The motion and its forces are only those within the cell. By the forces that set off that motion, the phonons' mean energy is 19 meV, and so the Huang–Rhys factor is 26. The two states' parabolas cross 0.00 eV up, which is the classical barrier to capture without light. Any error in HSE06's gap passes into these energies. Stiff modes rule the phonons' mean energy, so the Huang–Rhys factor is a lower bound. In our tests in GaN, this method's emission peaks were 0.15 to 0.9 eV too low.", "No run was made at a negative charge, since the search stops where PBEsol shows no level of the defect's own for more electrons, so such a state isn't ruled out. That near the valence-band top, and at so high a charge, (+2/+1) may not lie in the gap at all, given the error of the correction for the cell's size. Not every starting structure settled in the search for a distortion that traps an electron at a charge of +2, so a lower state at a charge of +1 may have been missed.", "These further numbers aren't settled. At a charge of +1 the search for a trapped electron found one that is bound by 0.32 eV, but its level reached the gap's other edge, where this method can't follow it. The distortion that traps the electron costs 0.24 eV, so that its light would peak at 0.06 eV.", "The level (+2/+1) lies inside r²SCAN's own valence band, and would leave the gap if it moved with that edge to HSE06's. The level (+1/0) lies inside r²SCAN's own valence band, and would leave the gap if it moved with that edge to HSE06's. The charge +1 is stable by only 0.02 eV, which is within this method's error, so it may not be stable at all. Only the nearest neighbours are listed, so longer bonds may be left out.", "The remaining notes are on the crystal's structure and ground state.", "In r²SCAN+rVV10, a gap as narrow as this crystal's is often half the real one, or less."], "on_the_method": {"known_error": "This sort of defect wasn't checked systematically, but donors' levels deeper than 0.1 eV were 0.4 eV from measured ones on average, and anion vacancies' 0.6 eV; formation energies were 0.5 eV off for Schottky and Frenkel pairs, nearly all in halides, and a like calculation of neutral oxygen vacancies was 0.8 eV off."}}, "run_times": {"this_property": ["Our DFT code, r²SCAN single point, 2 runs (10 atoms): 8 s (32 k-points) and 15 s (160 k-points) on 4 vCPUs (AMD EPYC).", "Our DFT code, r²SCAN single point with band energies (10 atoms, 96 k-points, bands at 91 k-points): 10 s on 16 vCPUs (AMD EPYC).", "Our DFT code, r²SCAN single point with band energies, 2 runs (10 atoms, 96 k-points, bands at 3 k-points): 10 s each on 4 vCPUs (AMD EPYC).", "Our DFT code, HSE06 single point (10 atoms, 81 k-points): 86 s on 16 vCPUs (Intel Xeon).", "Our DFT code, HSE06 single point with band energies (10 atoms, 81 k-points, bands at 3 k-points): 81 s on 16 vCPUs (AMD EPYC).", "Our DFT code, r²SCAN single point with band energies (10 atoms, 81 k-points, bands at 4 k-points): 15 s on 4 vCPUs (Intel Xeon 6975P-C).", "Our DFT code, r²SCAN DFPT permittivity and Born charges with their ground state (10 atoms, 45 k-points): 12 min on 4 vCPUs (Intel Xeon 6975P-C).", "Our DFT code, r²SCAN DFPT Γ-point phonons with their ground state (10 atoms, 45 k-points): 93 min on 4 vCPUs (AMD EPYC).", "pydefect, finite-size charge corrections, 24 runs: 2 to 3 s each on 4 vCPUs, summing to 60 s.", "Its runs, timed or not, include those on the perfect crystal, and any on an element, but not those behind its hull of competing phases."]}}